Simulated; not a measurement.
{"formula": "ZnGeO3", "space_group": "R3c", "property": "Seebeck coefficient against doping and temperature", "of": {"carriers": "electrons"}, "method": {"name": "Boltzmann equation at a constant relaxation time, on HSE06's bands with spin–orbit coupling, as our own script fitted them to its levels and r²SCAN's", "program": "The DFT code and BoltzTraP2 26.3.1"}, "notes": ["BoltzTraP2 interpolated the bands from 147 k-points that symmetry leaves distinct, and misses further points near the edges by about 1 meV.", "Each mass is that of one parabolic band with as many electrons and the same conductivity or Seebeck coefficient.", "The values without an axis are for grains of all orientations side by side.", "While one sign of carrier conducts, the coefficient depends on how the relaxation time changes with energy, and not on its length. The second set of values has scattering in proportion to the density of states, which in doped crystals missed measurements by more, nearly always falling short, and sometimes had the wrong sign.", "The highest power factor is sought among the dopings of 10¹⁷ to 10²¹ per cm³ that give the coefficient the carriers' own sign, and leave the Fermi level within 0.5 eV of the gap.", "Doping only moves the Fermi level in the static crystal's bands, which is crude at 10²¹ per cm³. Phonon drag and polarons are left out, and whether the crystal can be so doped or so heated isn't calculated.", "The remaining notes are on the crystal's structure and ground state.", "The gap of an oxide of Zn, Cd, In or tetravalent Sn in r²SCAN is often half the real one."], "caution": "Some of these results are doubtful; see the notes after them.", "values": {"net_doping_per_cm3": [1e+18, 1e+19, 1e+20, 1e+21], "seebeck_coefficient_microvolt_per_K": {"300 K": [-325, -145, -39, null], "600 K": [-415, -224, -76, null], "900 K": [-469, -275, -108, null]}, "seebeck_coefficient_with_scattering_by_density_of_states_microvolt_per_K": {"300 K": [-276, -108, -21, null], "600 K": [-366, -178, -45, null], "900 K": [-417, -225, -68, null]}, "seebeck_coefficient_by_axis_microvolt_per_K": {"a": {"300 K": [-326, -145, -39, null], "600 K": [-415, -224, -76, null], "900 K": [-469, -274, -108, null]}, "c": {"300 K": [-325, -145, -39, null], "600 K": [-415, -224, -76, null], "900 K": [-469, -275, -109, null]}}, "conductivity_over_relaxation_time_1e18_per_ohm_m_s": {"300 K": [0.1, 1.0, 9.1, null], "600 K": [0.099, 0.98, 9.0, null], "900 K": [0.095, 0.95, 8.8, null]}, "conductivity_over_relaxation_time_by_axis_1e18_per_ohm_m_s": {"a": {"300 K": [0.1, 0.99, 9.0, null], "600 K": [0.097, 0.96, 8.8, null], "900 K": [0.094, 0.93, 8.7, null]}, "c": {"300 K": [0.11, 1.0, 9.4, null], "600 K": [0.1, 1.0, 9.3, null], "900 K": [0.098, 0.98, 9.1, null]}}, "fermi_level_above_the_conduction_band_bottom_eV": {"300 K": [-0.03, 0.05, 0.27, null], "600 K": [-0.12, 0.02, 0.26, null], "900 K": [-0.23, -0.04, 0.25, null]}, "conductivity_mass_in_electron_masses": {"300 K": [0.28, 0.28, 0.31, null], "600 K": [0.28, 0.29, 0.31, null], "900 K": [0.3, 0.3, 0.32, null]}, "seebeck_mass_in_electron_masses": {"300 K": [0.27, 0.27, 0.28, null], "600 K": [0.27, 0.27, 0.28, null], "900 K": [0.28, 0.28, 0.29, null]}, "highest_power_factor_over_relaxation_time_1e10_W_per_m_K2_s": {"300 K": 2.1, "600 K": 5.9, "900 K": 11}, "doping_at_that_power_factor_per_cm3": {"300 K": 1e+19, "600 K": 3e+19, "900 K": 7e+19}, "seebeck_coefficient_at_that_power_factor_microvolt_per_K": {"300 K": -130, "600 K": -135, "900 K": -134}, "gap_of_these_bands_eV": 3.67}, "structure": {"cell": {"a": 5.016, "c": 13.051}, "sites": [["Zn", "6a", 0, 0, 0], ["Ge", "6a", 0, 0, 0.2238], ["O", "18b", 0.0542, 0.345, 0.2967]], "relaxed_in": "r²SCAN", "starting_structure": "a calculated one from the Open Quantum Materials Database"}, "ground_state": {"method": "r²SCAN", "program": "dft", "energy_above_hull_meV_per_atom": 81, "magnetic_order": "none"}, "notes_on_the_results": {"notes": ["The bands are r²SCAN's, corrected by a fit to HSE06's own levels at 47 k-points. Near the edges the fit misses a point that is left out of it by about 4 meV, on average.", "The bands have a gap of 3.67 eV, against a gap of 2.44 eV in r²SCAN with spin–orbit coupling.", "Within 0.3 eV of their bottom, the conduction bands have minima at Γ (one valley).", "A null Seebeck coefficient at one doping is where the Fermi level would lie over 0.5 eV beyond the gap, which wasn't calculated.", "The remaining notes are on the crystal's structure and ground state.", "Another structure of this formula, one from the Materials Project in space group R-3, lies 65 meV per atom below the crystal."], "on_the_method": {"known_error": "In our only tests with gaps over 1 eV in r²SCAN, on three oxides and TiCoSb, whose gaps reach 2.2 eV, it fell short of all 14 measured coefficients, typically by a third."}}, "run_times": {"this_property": ["r²SCAN+SOC single point with band energies, 2 runs (10 atoms, 98 k-points): 12 s (bands at 49 k-points) and 16 s (bands at 102 k-points) on 16 vCPUs (AMD EPYC).", "r²SCAN+SOC single point with band energies, 3 runs (10 atoms, 98 k-points): from 16 s (bands at 10 k-points) to 19 s (bands at 18 k-points) on 4 vCPUs (AMD EPYC), summing to 51 s.", "Gaussian-process model of a hybrid's correction to the bands, 3 runs: 1 to 2 s each on 4 vCPUs (Intel Xeon), summing to 5 s.", "HSE06+SOC single point with band energies, 2 runs (10 atoms, 50 k-points, light settings): 86 s (bands at 21 k-points) and 88 s (bands at 16 k-points) on 16 vCPUs (AMD EPYC).", "BoltzTraP2, band interpolation and Boltzmann transport (10 atoms, 16 bands, 147 irreducible k-points): 12 s on 4 vCPUs (Intel Xeon).", "BoltzTraP2, band interpolation and search for valleys (10 atoms, 16 bands, 147 irreducible k-points): 3 s on 4 vCPUs (Intel Xeon).", "Together these used 59 vCPU-minutes."]}}